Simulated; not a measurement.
{"formula": "SrAuZn2Ge", "space_group": "I4mm", "property": "electric field gradients and quadrupole couplings", "method": {"name": "r²SCAN", "program": "dft", "known_error": "These runs use's own PAW data, which differ from the ground state's."}, "notes": ["The gradients are for atoms at rest. Vzz is the tensor's principal value of largest size. A coupling is the size of eQVzz/h, for the isotope's tabulated quadrupole moment Q (Stone, IAEA, INDC(NDS)-0833, 2021).", "Spin–orbit coupling is left out, which can move the gradients at and beside Au. In our tests it moved some heavy elements' by next to nothing, and Bi's in Bi₂Se₃ by over half."], "caution": "Some of these results are doubtful; see the notes after them.", "values": {"sites": {"Sr": {"Vzz_1e21_V_per_m2": 4.04, "asymmetry": 0.0, "isotope": "87Sr", "quadrupole_coupling_size_MHz": 29.8, "highest_NQR_line_MHz": 4.96}, "Au": {"Vzz_1e21_V_per_m2": -12.9, "asymmetry": 0.0, "Vzz_axis": "along c (towards a neighbouring Ge)", "isotope": "197Au", "quadrupole_coupling_size_MHz": 170, "highest_NQR_line_MHz": 85.2}, "Zn": {"Vzz_1e21_V_per_m2": 1.61, "asymmetry": 0.31, "isotope": "67Zn", "quadrupole_coupling_size_MHz": 4.74, "highest_NQR_line_MHz": 1.4}, "Ge": {"Vzz_1e21_V_per_m2": 6.59, "asymmetry": 0.0, "isotope": "73Ge", "quadrupole_coupling_size_MHz": 31.2, "highest_NQR_line_MHz": 5.2}}}, "structure": {"cell": {"a": 4.302, "c": 11.071}, "sites": [["Sr", "2a", 0, 0, 0], ["Au", "2a", 0, 0, 0.381], ["Zn", "4b", 0, 0.5, 0.2439], ["Ge", "2a", 0, 0, 0.6169]], "relaxed_in": "r²SCAN", "starting_structure": "a calculated one from the Open Quantum Materials Database"}, "ground_state": {"method": "r²SCAN", "program": "dft", "energy_above_hull_meV_per_atom": 0, "magnetic_order": "none"}, "notes_on_the_results": {"notes": ["By Löwdin's projections in the DFT code, Au's d orbitals hold 9.70 electrons, and dxy + dx²−y² − (dxz + dyz)/2 − dz² is +0.02, with z along the axis of Vzz. These counts move charge from anions to cations, so they compare only between sites with like neighbours, and to about 0.03 electron. A positive imbalance makes Vzz more positive, but uneven p orbitals, which aren't counted, often outweigh it.", "The gradient at Au is less sure than the known error says. Those of linear gold(I) were 11 to 38% too small, and those of square-planar gold(III) up to 1.9 mm/s off, most of all where the measured one is near zero.", "At Sr, Zn and Ge, a coarser mesh of k-points may change the gradient by up to a quarter, or by 0.04 × 10²¹ V/m² where it is small."]}, "run_times": {"this_property": ["r²SCAN single point with electric field gradients (5 atoms, 4,000 k-points): 78 s on 4 vCPUs (Intel Xeon).", "r²SCAN single point with electric field gradients on a coarser k-mesh as a check (5 atoms, 1,944 k-points): 25 s on 4 vCPUs (Intel Xeon).", "r²SCAN single point (5 atoms, 864 k-points): 18 s on 4 vCPUs (AMD EPYC).", "Together these used 8.1 vCPU-minutes."]}}